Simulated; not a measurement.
{"formula": "Ni5InTe", "space_group": "P4/mmm", "property": "electric field gradients and quadrupole couplings", "method": {"name": "r²SCAN", "program": "our DFT code", "known_error": "In our tests on 74 crystals, 83 quadrupole couplings of various elements lay typically 10% from the measured ones, and within 25% four times in five, though small ones can be far off."}, "notes": ["The gradients are for atoms at rest. Vzz is the tensor's principal value of largest size. A coupling is the size of eQVzz/h, for the isotope's tabulated quadrupole moment Q (Stone, IAEA, INDC(NDS)-0833, 2021). A site's number counts its element's sites in the structure's order.", "Spin–orbit coupling is left out, which can move the gradients at and beside In and Te. In our tests it moved some heavy elements' by next to nothing, and Bi's in Bi₂Se₃ by over half."], "caution": "Some of these results are doubtful; see the notes after them.", "structure": {"cell": {"a": 3.731, "c": 7.025}, "sites": [["Ni", "1a", 0, 0, 0], ["Ni", "4i", 0, 0.5, 0.2592], ["In", "1c", 0.5, 0.5, 0], ["Te", "1b", 0, 0, 0.5]], "relaxed_in": "r²SCAN", "starting_structure": "a calculated one from the Alexandria database"}, "values": {"sites": {"Ni1": {"Vzz_1e21_V_per_m2": -0.39, "asymmetry": 0.0, "isotope": "61Ni", "quadrupole_coupling_size_MHz": 1.53, "highest_NQR_line_MHz": 0.764}, "Ni2": {"Vzz_1e21_V_per_m2": -2.95, "asymmetry": 0.43, "isotope": "61Ni", "quadrupole_coupling_size_MHz": 11.5, "highest_NQR_line_MHz": 5.95}, "In": {"Vzz_1e21_V_per_m2": -3.59, "asymmetry": 0.0, "Vzz_axis": "along c", "isotope": "115In", "quadrupole_coupling_size_MHz": 67.0, "highest_NQR_line_MHz": 11.2}, "Te": {"Vzz_1e21_V_per_m2": 4.79, "asymmetry": 0.0}}}, "ground_state": {"method": "r²SCAN", "program": "our DFT code", "energy_above_hull_meV_per_atom": 113, "magnetic_order": "none"}, "notes_on_the_results": {"notes": ["By Löwdin's projections, In's p orbital along the axis of Vzz holds 0.98 electrons, and the two across it 0.86 each on average. These counts move charge from anions to cations, so they compare only between sites with like neighbours, and to about 0.03 electron. In our tests an imbalance of under 0.2 electron followed the gradient poorly.", "The gradient at Ni1 and Ni2 is less sure than the known error says. In our repeats of gradients over 0.3 × 10²¹ V/m² that passed our other checks, our DFT code's and VASP's sizes differed by over a quarter at 17 of 48 sites of Ni and 12 of 44 of Ir, against 4% of all others.", "At Ni1, Ni2 and Te, a coarser mesh of k-points may change the gradient by up to a quarter, or by 0.04 × 10²¹ V/m² where it is small."]}, "run_times": {"this_property": ["Our DFT code, r²SCAN single point with electric field gradients (7 atoms, 3,872 k-points): 17 s on 16 vCPUs (AMD EPYC).", "Our DFT code, r²SCAN single point with electric field gradients (7 atoms, 1,960 k-points): 34 s on 4 vCPUs (AMD EPYC).", "Our DFT code, r²SCAN single point (7 atoms, 968 k-points): 26 s on 4 vCPUs (AMD EPYC).", "Together these used 8.5 vCPU-minutes."]}}